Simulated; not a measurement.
{"formula": "Rb2GeOTeSe", "space_group": "C2/m", "property": "orbital make-up of the electronic states", "method": {"name": "r²SCAN+rVV10, with Löwdin's projections of the states", "program": "our DFT code", "known_error": "In our tests on 61 crystals, our DFT code and VASP agreed within 0.05 eV on a centre and 1 point on a share nine times in ten, but another choice of orbitals often changes a share by 10 to 60% of itself, and typically moves a centre by 0.1 eV, or by 0.3 for an early metal's d and 0.7 for a metal's p."}, "notes": ["Our DFT code projects the states on free atoms' orbitals, made orthogonal by Löwdin's method, and our own script averages over energy, so counts and shares are approximate.", "A shell's centre is the mean energy of the middle 80% of its filled states, over all its element's atoms, and its marks are the means around their 10% and 90% points. Its count includes its share of the bonds, so a formally empty shell has one too.", "What a shell has below the lowest energy that is counted, as in the 2s bands of N, O and F, is left out, so its count can be short.", "Energies are from the valence-band top, and states are counted down to −12 eV, or −17 for Rb 4p, Ge 4s and Te 5s. A shell may have gaps between its marks, so its centre is a mean and needn't be a level. Weight in a distant band can pull a mark far out, and the centre too.", "The shares of the highest filled and the lowest empty state are means over any states that are degenerate with them. Those within 0.3 eV can differ, since a flatter band nearby can outweigh that state.", "The rest of the states lies in shells that aren't named, such as most elements' outer s, or in no orbital, as between the atoms. At the lowest empty state it is so large that the named shells are a poor description. Most metals' empty p shells aren't projected on, so their neighbours' counts and shares take in part of that weight.", "These states are calculated without spin–orbit coupling, which would split Rb 4p, Se 4p and Te 5p.", "The remaining notes are on the crystal's structure and ground state.", "The gap in r²SCAN+rVV10 is typically 20 to 30% too narrow, by our tests."], "structure": {"cell": {"a": 13.808, "b": 6.988, "c": 10.172, "beta": 128.12}, "sites": [["Rb", "4i", 0.0807, 0, 0.3623], ["Rb", "4i", 0.2362, 0, 0.1377], ["Ge", "4i", 0.4009, 0, 0.8406], ["O", "4g", 0, 0.3163, 0], ["Te", "4i", 0.4201, 0, 0.6098], ["Se", "4i", 0.2099, 0, 0.7763]], "relaxed_in": "r²SCAN+rVV10", "starting_structure": "a calculated one from the Open Quantum Materials Database"}, "values": {"filled_shells": {"Rb 4p": {"electrons_per_atom": 6.0, "centre_eV": -10.67, "lower_mark_eV": -10.9, "upper_mark_eV": -10.4}, "Ge 4s": {"electrons_per_atom": 1.0, "centre_eV": -8.41, "lower_mark_eV": -12.4, "upper_mark_eV": -5.0}, "Ge 4p": {"electrons_per_atom": 1.6, "centre_eV": -4.24, "lower_mark_eV": -9.5, "upper_mark_eV": -1.5}, "O 2p": {"electrons_per_atom": 5.0, "centre_eV": -3.64, "lower_mark_eV": -6.8, "upper_mark_eV": -1.7}, "Te 5s": {"electrons_per_atom": 1.8, "centre_eV": -9.69, "lower_mark_eV": -11.0, "upper_mark_eV": -6.1}, "Te 5p": {"electrons_per_atom": 4.7, "centre_eV": -0.9, "lower_mark_eV": -3.3, "upper_mark_eV": -0.3}, "Se 4p": {"electrons_per_atom": 4.9, "centre_eV": -1.3, "lower_mark_eV": -3.9, "upper_mark_eV": -0.4}}, "shares_within_0.3_eV_of_the_valence_band_top_percent": {"Te 5p": 70, "Se 4p": 23, "O 2p": 2, "Ge 4p": 1, "the rest": 3}, "shares_within_0.3_eV_of_the_conduction_band_bottom_percent": {"Ge 4s": 25, "Te 5p": 24, "Se 4p": 17, "Te 5s": 5, "O 2p": 3, "Ge 4p": 3, "the rest": 23}, "shares_of_the_highest_filled_state_percent": {"Te 5p": 92, "O 2p": 4, "Se 4p": 1, "Ge 4p": 1, "the rest": 2}, "shares_of_the_lowest_empty_state_percent": {"Ge 4s": 17, "Te 5p": 17, "Se 4p": 13, "Te 5s": 9, "O 2p": 2, "Ge 4p": 1, "the rest": 41}}, "ground_state": {"method": "r²SCAN+rVV10", "program": "our DFT code", "energy_above_hull_meV_per_atom": 63, "magnetic_order": "none"}, "notes_on_the_results": {"notes": ["The highest energy at which Rb 4p holds most of the states is −10.44 eV, and the next band begins 0.10 eV above that."]}, "run_times": {"this_property": ["Our DFT code, r²SCAN+rVV10 single point with density of states (12 atoms, 5×5×5 k-mesh, 10×10×10 k-mesh for the density of states): 2.0 min on 16 vCPUs (Intel Xeon)."]}}